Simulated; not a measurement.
{"formula": "Dy2O3", "space_group": "C2/m", "property": "point defect", "of": {"defect": "Y on Dy's site", "site": ["Dy", "4i", 0.4669, 0, 0.1869]}, "method": {"name": "HSE06 supercell at one k-point, with the atoms held where r²SCAN left them after a search in PBEsol, and corrected for its size", "program": "VASP 6.6.1, with our DFT code for the band gap and the permittivities, and pydefect 0.10.1 for the correction", "known_error": "This sort of defect wasn't checked systematically, but donors' levels deeper than 0.1 eV were 0.3 eV from measured ones on average, and anion vacancies' 0.5 eV."}, "notes": ["An electron that might trap itself beside it wasn't sought.", "The remaining notes are on the crystal's structure and ground state.", "Dy is calculated as trivalent, with its 4f electrons held in the core, so their moment and levels are left out. Its PAW file is pslibrary's, regenerated with an added f projector that was set by agreement with VASP.", "The gap in r²SCAN is usually too narrow, but the 4f levels that are left out, above all Pr's and Tb's, can really lie inside a wide gap, and make the real one narrower still."], "caution": "Some of these results are doubtful; see the notes after them.", "structure": {"cell": {"a": 13.91, "b": 3.486, "c": 8.596, "beta": 100.07}, "sites": [["Dy", "4i", 0.135, 0, 0.487], ["Dy", "4i", 0.1907, 0, 0.1373], ["Dy", "4i", 0.4669, 0, 0.1869], ["O", "2a", 0, 0, 0], ["O", "4i", 0.0287, 0, 0.6564], ["O", "4i", 0.2941, 0, 0.3764], ["O", "4i", 0.3251, 0, 0.0299], ["O", "4i", 0.3721, 0, 0.7175]], "relaxed_in": "r²SCAN", "starting_structure": "a calculated one from the Open Quantum Materials Database"}, "values": {"stable_charges": null, "transition_levels": null}, "ground_state": {"method": "r²SCAN", "program": "our DFT code", "energy_above_hull_meV_per_atom": 27, "magnetic_order_without_4f_moments": "none"}, "notes_on_the_results": {"notes": ["Charges from +4 to −2 were calculated, in a supercell of 75 atoms whose images lie 10.2 Å apart. There, at one mean-value k-point, away from Γ, VASP relaxed 21 defect structures with PBEsol, and then, with r²SCAN, the best at each charge that the defect held. A relaxation stops, often at its first step in the second functional, once it is predicted to gain under 4 meV more in the first or 8 meV in the second, and that gain is counted. One that runs out of steps may have up to 50 meV left. The size correction (after Kumagai and Oba) uses a static permittivity of 18 to 28 by axis. Of three sites it is on the one that is lowest at a charge of 0, by 0.03 and 0.03 eV in PBEsol. Its other charges were started only there, and on another site its levels may differ.", "VASP then ran HSE06 on three of the defect's structures and on the perfect cell, with the atoms held. Those are the states that were stable in r²SCAN or might become so, and the hybrid hasn't tested any other charge. The valence-band top is the perfect cell's highest level, moved by r²SCAN's step from its k-point to the true top, and the gap of 5.6 eV is HSE06's by our DFT code. The 4f electrons of Dy are held in the core, so any band edge, level or trapping that they would bring is left out.", "Its levels in HSE06 aren't settled, since the study in r²SCAN, with self-interaction taken out, traps a hole on it, and the hybrid binds it less than that study does, and by under 0.6 eV if at all, on a structure from that study.", "Counting from the valence-band top, the study from r²SCAN's energies, in the same gap, has (+2/+1) unsettled at 0.11 eV; (+1/0) at 0.53 eV. That study's energy at a charge of +1 isn't plain r²SCAN's, whose self-interaction tends to spread a carrier. The trapped hole's energy is taken from its orbital, as calculated in the same structure without that carrier. Not all of that study's levels are settled.", "These further numbers aren't settled. By HSE06's own states, at +2, +1 and 0, the metastable (+1/0) lies 0.16 eV above the valence-band top, and (+2/0) lies 0.47 eV above the valence-band top.", "The remaining notes are on the crystal's structure and ground state.", "The crystal lies 27 meV per atom above another structure of this formula, one from the Materials Project in space group Ia-3."]}, "run_times": {"this_property": ["Our DFT code, r²SCAN single point (15 atoms, 60 k-points): 9 s on 4 vCPUs (AMD EPYC).", "Our DFT code, HSE06 single point with band energies (15 atoms, 36 k-points, bands at 4 k-points): 94 s on 16 vCPUs (AMD EPYC).", "Our DFT code, r²SCAN single point with band energies (15 atoms, 108 k-points, bands at 4 k-points): 11 s on 4 vCPUs (AMD EPYC).", "Our DFT code, r²SCAN DFPT Γ-point phonons, permittivity and Born charges with their ground state (15 atoms, 60 k-points, 80-point k-mesh for the field's response in a reduced basis, 192-point k-mesh for the sum of the electric susceptibility): 12 min on 16 vCPUs (Intel Xeon).", "pydefect, finite-size charge corrections, 29 runs: 2 to 7 s each on 4 vCPUs, summing to 93 s.", "Its runs, timed or not, include those on the perfect crystal, and the semilocal search for the defect's structures."]}}